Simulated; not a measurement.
{"formula": "Ca2La7", "space_group": "P-31m", "property": "Bader charges", "method": {"name": "r²SCAN, with Bader's analysis of the density", "program": "our DFT code", "known_error": "In our tests on over 100 crystals, our DFT code's and VASP's mean charges of an element differed by 0.01 e in the median, and by about 0.3 e at most, in perchlorates, where our DFT code's match a calculation with all the electrons."}, "notes": ["Sites are numbered by element in the order of the structure's list, and are given only where an element's atoms differ by 0.05 e or more.", "A Bader charge is not an oxidation state: in a salt it's usually smaller, and in an alloy it also counts how the atoms share the space.", "Our own script averages the atoms' charges, and gives any maximum of the density on a bond between two like atoms of a non-metal or metalloid to those atoms.", "The remaining notes are on the crystal's structure and ground state.", "r²SCAN can give a metal moments that are too large, or that the real one lacks, and can choose the wrong order."], "caution": "Some of these results are doubtful; see the notes after them.", "structure": {"cell": {"a": 6.65, "c": 9.389}, "sites": [["Ca", "2c", "1/3", "2/3", 0], ["La", "1a", 0, 0, 0], ["La", "6k", 0.3294, 0, 0.3393]], "relaxed_in": "r²SCAN", "starting_structure": "a calculated one from the Alexandria database"}, "values": {"mean_charges_e": null}, "ground_state": {"method": "r²SCAN", "program": "our DFT code", "energy_above_hull_meV_per_atom": 20, "magnetic_order": "antiferromagnetic"}, "notes_on_the_results": {"notes": ["A run for this analysis departs from the ground state's: a moment differs by 1.17 μB. So one of the two isn't converged, or they are in different states. For that reason its figures, which follow, don't count as the crystal's values.", "Bader charges, in e, as each element's mean: Ca +0.96 and La −0.27.", "Where an element's atoms differ, their charges by site are: La1 −0.94 and La2 −0.16.", "The atoms' regions have mean volumes, in Å³, of: Ca 21.9 and La 45.1.", "The remaining notes are on the crystal's structure and ground state.", "In its magnetic order, a distortion shifts atoms by up to 0.08 Å, which is averaged out in the structure that is given."]}, "run_times": {"this_property": ["Our DFT code, r²SCAN single point with Bader charges, 2 runs (36 atoms, 75 k-points, spin-polarised): 11 to 20 min each on 16 vCPUs (AMD EPYC)."]}}